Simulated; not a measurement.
{"formula": "PbTiO3", "space_group": "P4mm", "property": "point defect", "of": {"defect": "interstitial O"}, "method": {"name": "r²SCAN supercell at one k-point, searched from several starting structures in PBEsol, corrected for its size, and set against HSE06's band edges, with the energies of the states that are stable or nearly so from a larger supercell of 125 atoms", "program": "VASP 6.6.1, with our DFT code for the band edges and the permittivity, and pydefect 0.10.1 for the correction", "known_error": "This sort of defect wasn't checked systematically, but donors' levels deeper than 0.1 eV were 0.4 eV from measured ones on average, and anion vacancies' 0.6 eV; formation energies were 0.5 eV off for Schottky and Frenkel pairs, nearly all in halides, and a like calculation of neutral oxygen vacancies was 0.8 eV off; those tests had no larger supercell."}, "notes": ["Charges from +2 to −2 were calculated, in a supercell of 60 atoms whose images lie 9.7 Å apart. There, at one mean-value k-point, away from Γ, VASP relaxed 24 defect structures with PBEsol, and then, with r²SCAN, the best at each charge that the defect held. A relaxation stops, often at its first step in the second functional, once it is predicted to gain under 4 meV more in the first or 8 meV in the second, and that gain is counted. One that runs out of steps may have up to 50 meV left. The size correction (after Kumagai and Oba) uses a static permittivity of 17 to 52 by axis.", "Only its likeliest places were calculated, so a lower one may have been missed. Only the nearest neighbours are listed, so longer bonds may be left out. In such a compound of Pb and Ti, HSE06's gap may be too wide as well as too narrow, and the levels' depths err with it. The edges' error also passes into the formation energies of charged states, and of those with a shallow or localised carrier.", "The remaining notes are on the crystal's structure and ground state.", "The gap in r²SCAN is typically 20 to 30% too narrow, by our tests."], "caution": "Some of these results are doubtful; see the notes after them.", "values": {"host_band_gap_eV": 3.06, "stable_charges": [0, -2], "further_charges_may_be_stable": true, "transition_levels": [{"charges": "0/-2", "above_valence_band_eV": 1.2, "below_conduction_band_eV": 1.86}], "formation_energy_with_fermi_level_at_valence_band_top_eV": {"0": 2.51, "-2": 4.91}, "formation_energy_with_fermi_level_in_mid_gap_eV": 1.85, "growth_for_these_energies": {"favours_the_defect": "most", "chemical_potentials_from_elements_at_0_K_eV": {"O": -1.1}, "in_equilibrium_with": ["O₂ gas at 1000 K and 1 bar"]}, "opposite_growth": {"chemical_potentials_from_elements_at_0_K_eV": {"O": -2.7}, "in_equilibrium_with": ["elemental Pb", "solid PbTi₃O₇ from the Materials Project"], "adds_to_formation_energy_eV": 1.59}}, "structure": {"cell": {"a": 3.842, "c": 4.486}, "sites": [["Pb", "1a", 0, 0, 0], ["Ti", "1b", 0.5, 0.5, 0.4515], ["O", "1b", 0.5, 0.5, 0.8397], ["O", "2c", 0.5, 0, 0.3486]], "relaxed_in": "r²SCAN", "starting_structure": "a measured one from the Crystallography Open Database"}, "ground_state": {"method": "r²SCAN", "program": "our DFT code", "energy_above_hull_meV_per_atom": 0, "magnetic_order": "none"}, "notes_on_the_results": {"notes": ["Aligned by the mean electrostatic potential, HSE06's valence-band top lies 0.37 eV below r²SCAN's, and its conduction-band bottom 0.55 eV above r²SCAN's, whose gap is 2.14 eV with the supercell's settings. These values leave out spin–orbit coupling, which narrows the ground state's gap by 0.02 eV. Unless it is said below, a deep level stays put while those edges move, so its depth changes by that edge's shift.", "With r²SCAN, VASP also relaxed the states that are stable or nearly so in a larger supercell, of 125 atoms whose images lie 12.4 Å apart, and corrected them likewise. That changed their energies by +0.02 eV at +2, +0.08 eV at +1, −0.04 eV at 0, −0.05 eV at −1, −0.05 eV at −1 with the hole trapped and −0.08 eV at −2. The results include those changes, while the structures, the relaxation that follows a capture and any other state's energy are the first cell's. Counting from the valence-band top, the first cell alone gave (+2/0) at 0.24 eV; (0/−2) at 1.22 eV. Not all of that is settled.", "The level (0/−2) takes more than one electron at once (negative U), and there the charge −1 lies 0.34 eV higher with its hole self-trapped (and its self-interaction taken out).", "At a charge of −2, it has 2 Ti at 1.96 Å, 1 O at 2.24 Å and 1 Pb at 2.35 Å. At a charge of 0, it has 1 O at 1.46 Å, and one O atom has moved 0.8 Å away from it. At a charge of +2, it has 1 O at 1.44 Å.", "From its element at 0 K, whatever else that would form, it costs 1.10 eV less.", "The following capture's numbers are only for information, and aren't settled, since one of its two states is never stable. At a charge of −1 the defect can capture an electron from the conduction-band bottom, which frees 2.20 eV. The atoms then move, by 2.9 amu^½ Å in mass-weighted distance, and give 1.21 eV to phonons, so the emission peaks at 0.99 eV. Of that relaxation, 0.31 eV is the correction for the cell's size, mostly for the ions' polarisation beyond it. The motion and its forces are only those within the cell. By the forces that set off that motion, the phonons' mean energy is 70 meV, and so the Huang–Rhys factor is 17. That makes the band 0.69 eV wide at half its height in the cold, and 0.73 eV at 300 K. The two states' parabolas cross 0.20 eV up, which is the classical barrier to capture without light. Any error in HSE06's gap passes into these energies. This capture is at the level (−1/−2), 0.86 eV above the valence-band top and 2.20 eV below the conduction-band bottom. That isn't among the levels above, since the state at a charge of −1 misses being stable by 0.34 eV where it comes nearest. In that state the hole traps itself. It is shared by two O, which close from 2.24 to 1.99 Å and hold 38% and 31% of its orbital.", "At a charge of +2, but for the move of the valence-band top to HSE06's, holes are bound hardly more deeply than in the perfect crystal, if at all, and may lie on the host. So that charge isn't counted. The charge +1 misses being stable by 0.37 eV. But its hole is taken to move with the valence-band top from r²SCAN to HSE06, which adds 0.37 eV, while those at +2 aren't, in much the same structure. So it may be stable, and its energy and levels aren't settled. Whether a charge more positive than 0 is stable isn't known, since that turns on an energy that this method can't give.", "These numbers aren't settled, and are only for information. With the Fermi level at the valence-band top, the formation energy came out at 2.09 eV at a charge of +2 and 2.67 eV at +1. Counted from the valence-band top, the runs put the level (+2/0) at 0.21 eV.", "With the Fermi level at the valence-band top, the formation energy is 4.05 eV at a charge of −1. By these runs that charge is never stable.", "O₂ is taken as no richer than at 1000 K and 1 bar, and all else is at 0 K. With the Fermi level less than 0.61 eV below the conduction-band bottom its energy is below zero, so it would form until it had pushed the Fermi level back.", "The remaining notes are on the crystal's structure and ground state.", "Its cell's c ends 8% longer than in the measured structure from which it began, which is beyond the usual error."]}, "run_times": {"this_property": ["Our DFT code, r²SCAN single point, 2 runs (5 atoms): 3 s (150 k-points) and 5 s (588 k-points) on 4 vCPUs (AMD EPYC).", "Our DFT code, HSE06 single point with band energies (5 atoms, 180 k-points, bands at 2 k-points): 19 s on 16 vCPUs (AMD EPYC).", "Our DFT code, r²SCAN single point with band energies (5 atoms, 256 k-points, bands at 4 k-points): 7 s on 4 vCPUs (Intel Xeon).", "Our DFT code, r²SCAN DFPT Γ-point phonons, permittivity and Born charges with their ground state (5 atoms, 150 k-points, further k-points of its own for the field's response): 19 s on 4 vCPUs (Intel Xeon 6975P-C).", "pydefect, finite-size charge corrections, 35 runs: 1 to 5 s each on 4 vCPUs, summing to 83 s.", "Its runs, timed or not, include those on the perfect crystal, and any on an element, but not those behind its hull of competing phases."]}}